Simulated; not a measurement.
{"formula": "V4Mo2Ga3C3", "space_group": "C2/c", "property": "Bader charges", "method": {"name": "r²SCAN, with Bader's analysis of the density", "program": "our DFT code", "known_error": "In our tests on over 100 crystals, our DFT code's and VASP's mean charges of an element differed by 0.01 e in the median, and by about 0.3 e at most, in perchlorates, where our DFT code's match a calculation with all the electrons."}, "notes": ["A Bader charge is not an oxidation state: in a salt it's usually smaller, and in an alloy it also counts how the atoms share the space.", "Our own script averages the atoms' charges, and gives any maximum of the density on a bond between two like atoms of a non-metal or metalloid to those atoms.", "Electrons between the atoms, as in an electride, count as an atom's unless the density has a maximum there."], "values": {"mean_charges_e": {"V": 1.22, "Mo": 0.83, "Ga": -0.51, "C": -1.68}, "mean_basin_volumes_Å3": {"V": 9.4, "Mo": 13.9, "Ga": 17.2, "C": 10.0}}, "structure": {"cell": {"a": 8.913, "b": 5.148, "c": 13.148, "beta": 103.04}, "sites": [["V", "8f", 0.1118, 0.0855, 0.0853], ["V", "8f", 0.2227, 0.0821, 0.4147], ["Mo", "8f", 0.0519, 0.418, 0.9093], ["Ga", "4e", 0, 0.933, 0.25], ["Ga", "8f", 0.1753, 0.4082, 0.2506], ["C", "4c", 0.25, 0.25, 0], ["C", "8f", 0.0862, 0.2414, 0.5]], "relaxed_in": "r²SCAN", "starting_structure": "a calculated one from the Open Quantum Materials Database"}, "ground_state": {"method": "r²SCAN", "program": "our DFT code", "energy_above_hull_meV_per_atom": 29, "magnetic_order": "none"}, "run_times": {"this_property": ["Our DFT code, r²SCAN single point with Bader charges (24 atoms, 300 k-points): 66 s on 16 vCPUs (Intel Xeon)."]}}